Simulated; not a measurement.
{"series": "The ions of TiClₙ(OMe), in the gas", "what_changes": "the number of Cl ligands, n", "about": "These values are gathered from the members' own records, and the series may have further members that aren't given here. A pair of members is compared in the methods that have both. The methods disagree on it if two put it in opposite orders, each by more than any stated margin, and it's otherwise too close to tell if one is within that margin. Signs are counted likewise. A percentage is null where the mean size is within the margin. Agreement between methods doesn't show that they're right.", "quantities": [{"quantity": "the vertical ionisation energy, in eV", "methods_and_checks": ["Single points in PySCF, in a triple-zeta basis with diffuse functions (quadruple zeta for CCSD(T)), on ωB97X-D3(BJ) structures, with a shared spin–orbit shift and, unless the value is vertical, zero-point energy. A member may never have been made. The check that follows covers only the members that are marked as within it. On 24 measured vertical ionisation energies of transition metals' compounds (d⁰ and d¹⁰ halides and oxides, metallocenes and two carbonyls), ωB97M-V is off by a mean of 0.22 eV (2.3%), which passes the limit of 5% that was set beforehand, as do its trends."], "members": [{"member": "Ti(OMe)", "note": "The methods disagree on the spin of Ti(OMe): the doublet is lower in ωB97M-V, by up to 0.06 eV. The relaxed Ti(OMe) is taken as the quartet in every method.", "ωB97M-V": 6.19, "PBE0-D3(BJ)": 6.27, "r²SCAN-D4": 6.2, "B2GP-PLYP-D3(BJ)": 6.16, "CCSD(T)": 6.38}, {"member": "TiCl(OMe)", "ωB97M-V": 7.4, "PBE0-D3(BJ)": 7.4, "r²SCAN-D4": 7.34, "B2GP-PLYP-D3(BJ)": 7.36, "CCSD(T)": 7.41}, {"member": "TiCl3(OMe)", "ωB97M-V": 11.28, "PBE0-D3(BJ)": 10.88, "r²SCAN-D4": 10.51, "B2GP-PLYP-D3(BJ)": 11.09, "CCSD(T)": 11.26}], "agreement": {"margin": 0.05, "all methods": {"on_each_member's_sign": {"agree": 3, "disagree": 0}, "on_each_pair's_order": {"agree": 3, "disagree": 0}}, "PBE0-D3(BJ) against ωB97M-V": {"on_each_member's_sign": {"agree": 3, "disagree": 0}, "on_each_pair's_order": {"agree": 3, "disagree": 0}, "mean_difference": -0.107, "mean_absolute_difference_as_percent_of_the_mean_size": 1.9, "mean_absolute_difference_in_changes_between_members_as_percent_of_their_mean_size": 9.4}, "r²SCAN-D4 against ωB97M-V": {"on_each_member's_sign": {"agree": 3, "disagree": 0}, "on_each_pair's_order": {"agree": 3, "disagree": 0}, "mean_difference": -0.273, "mean_absolute_difference_as_percent_of_the_mean_size": 3.4, "mean_absolute_difference_in_changes_between_members_as_percent_of_their_mean_size": 15.3}, "B2GP-PLYP-D3(BJ) against ωB97M-V": {"on_each_member's_sign": {"agree": 3, "disagree": 0}, "on_each_pair's_order": {"agree": 3, "disagree": 0}, "mean_difference": -0.0867, "mean_absolute_difference_as_percent_of_the_mean_size": 1.0, "mean_absolute_difference_in_changes_between_members_as_percent_of_their_mean_size": 3.1}, "CCSD(T) against ωB97M-V": {"on_each_member's_sign": {"agree": 3, "disagree": 0}, "on_each_pair's_order": {"agree": 3, "disagree": 0}, "mean_difference": 0.06, "mean_absolute_difference_as_percent_of_the_mean_size": 0.9, "mean_absolute_difference_in_changes_between_members_as_percent_of_their_mean_size": 4.1}}}, {"quantity": "the adiabatic ionisation energy, in eV", "methods_and_checks": ["Single points in PySCF, in a triple-zeta basis with diffuse functions (quadruple zeta for CCSD(T)), on ωB97X-D3(BJ) structures, with a shared spin–orbit shift and, unless the value is vertical, zero-point energy. A member may never have been made. Each ion has the lowest form that any start reached. Other isomers weren't searched for, and may lie lower. The check that follows covers only the members that are marked as within it. On 23 measured adiabatic ionisation energies of transition metals' compounds (small oxides, carbonyls, Cp compounds and three monofluorides), ωB97M-V is off by a mean of 0.22 eV (2.9%), which passes the limit of 5% that was set beforehand, as do its trends."], "members": [{"member": "Ti(OMe)", "note": "The methods disagree on the spin of Ti(OMe): the doublet is lower in ωB97M-V, by up to 0.06 eV. The relaxed Ti(OMe) is taken as the quartet in every method.", "ωB97M-V": 6.04, "PBE0-D3(BJ)": 6.11, "r²SCAN-D4": 6.04, "B2GP-PLYP-D3(BJ)": 5.98, "CCSD(T)": 6.0}, {"member": "TiCl(OMe)", "ωB97M-V": 7.15, "PBE0-D3(BJ)": 7.13, "r²SCAN-D4": 7.06, "B2GP-PLYP-D3(BJ)": 7.12, "CCSD(T)": 7.17}, {"member": "TiCl3(OMe)", "ωB97M-V": 10.71, "PBE0-D3(BJ)": 10.55, "r²SCAN-D4": 10.5, "B2GP-PLYP-D3(BJ)": 10.66, "CCSD(T)": 10.79}], "agreement": {"margin": 0.05, "all methods": {"on_each_member's_sign": {"agree": 3, "disagree": 0}, "on_each_pair's_order": {"agree": 3, "disagree": 0}}, "PBE0-D3(BJ) against ωB97M-V": {"on_each_member's_sign": {"agree": 3, "disagree": 0}, "on_each_pair's_order": {"agree": 3, "disagree": 0}, "mean_difference": -0.0367, "mean_absolute_difference_as_percent_of_the_mean_size": 1.0, "mean_absolute_difference_in_changes_between_members_as_percent_of_their_mean_size": 4.9}, "r²SCAN-D4 against ωB97M-V": {"on_each_member's_sign": {"agree": 3, "disagree": 0}, "on_each_pair's_order": {"agree": 3, "disagree": 0}, "mean_difference": -0.1, "mean_absolute_difference_as_percent_of_the_mean_size": 1.3, "mean_absolute_difference_in_changes_between_members_as_percent_of_their_mean_size": 4.5}, "B2GP-PLYP-D3(BJ) against ωB97M-V": {"on_each_member's_sign": {"agree": 3, "disagree": 0}, "on_each_pair's_order": {"agree": 3, "disagree": 0}, "mean_difference": -0.0467, "mean_absolute_difference_as_percent_of_the_mean_size": 0.6, "mean_absolute_difference_in_changes_between_members_as_percent_of_their_mean_size": 0.6}, "CCSD(T) against ωB97M-V": {"on_each_member's_sign": {"agree": 3, "disagree": 0}, "on_each_pair's_order": {"agree": 3, "disagree": 0}, "mean_difference": 0.02, "mean_absolute_difference_as_percent_of_the_mean_size": 0.6, "mean_absolute_difference_in_changes_between_members_as_percent_of_their_mean_size": 2.6}}}, {"quantity": "the adiabatic electron affinity, in eV", "methods_and_checks": ["Single points in PySCF, in a triple-zeta basis with diffuse functions (quadruple zeta for CCSD(T)), on ωB97X-D3(BJ) structures, with a shared spin–orbit shift and, unless the value is vertical, zero-point energy. A member may never have been made. Each ion has the lowest form that any start reached. Other isomers weren't searched for, and may lie lower. The check that follows covers only the members that are marked as within it. On 36 measured adiabatic electron affinities of transition metals' compounds (mostly oxides and carbonyls, with only two halides), ωB97M-V is off by a mean of 0.20 eV (9.8%), which passes the limit of 12% that was set beforehand, as do its trends."], "members": [{"member": "Ti(OMe)", "note": "The methods disagree on the spin of Ti(OMe): the doublet is lower in ωB97M-V, by up to 0.06 eV. The relaxed Ti(OMe) is taken as the quartet in every method.", "ωB97M-V": 0.77, "PBE0-D3(BJ)": 0.61, "r²SCAN-D4": 0.56, "B2GP-PLYP-D3(BJ)": 0.71, "CCSD(T)": 0.88}, {"member": "TiCl(OMe)", "note": "In the reference determinant of B2GP-PLYP-D3(BJ), TiCl(OMe)⁻ is a mixture of spins (⟨S²⟩ is 0.99, against 0.75 for a pure doublet), which makes B2GP-PLYP-D3(BJ) less sure.", "ωB97M-V": 0.95, "PBE0-D3(BJ)": 0.7, "r²SCAN-D4": 0.69, "B2GP-PLYP-D3(BJ)": 0.75, "CCSD(T)": 0.92}, {"member": "TiCl3(OMe)", "note": "ωB97M-V is 0.36 eV from CCSD(T) for this value, so the main value is unsure. CCSD(T) is unsure, since its triples move it by 0.61 eV for this value.", "ωB97M-V": 2.43, "PBE0-D3(BJ)": 2.17, "r²SCAN-D4": 1.81, "B2GP-PLYP-D3(BJ)": 1.99, "CCSD(T)": 2.07}], "agreement": {"margin": 0.05, "all methods": {"on_each_member's_sign": {"agree": 3, "disagree": 0}, "on_each_pair's_order": {"agree": 2, "disagree": 0, "too_close_to_tell": 1}}, "PBE0-D3(BJ) against ωB97M-V": {"on_each_member's_sign": {"agree": 3, "disagree": 0}, "on_each_pair's_order": {"agree": 3, "disagree": 0}, "mean_difference": -0.223, "mean_absolute_difference_as_percent_of_the_mean_size": 16.1, "mean_absolute_difference_in_changes_between_members_as_percent_of_their_mean_size": 6.0}, "r²SCAN-D4 against ωB97M-V": {"on_each_member's_sign": {"agree": 3, "disagree": 0}, "on_each_pair's_order": {"agree": 3, "disagree": 0}, "mean_difference": -0.363, "mean_absolute_difference_as_percent_of_the_mean_size": 26.3, "mean_absolute_difference_in_changes_between_members_as_percent_of_their_mean_size": 24.7}, "B2GP-PLYP-D3(BJ) against ωB97M-V": {"on_each_member's_sign": {"agree": 3, "disagree": 0}, "on_each_pair's_order": {"agree": 2, "disagree": 0, "too_close_to_tell": 1}, "mean_difference": -0.233, "mean_absolute_difference_as_percent_of_the_mean_size": 16.9, "mean_absolute_difference_in_changes_between_members_as_percent_of_their_mean_size": 22.9}, "CCSD(T) against ωB97M-V": {"on_each_member's_sign": {"agree": 3, "disagree": 0}, "on_each_pair's_order": {"agree": 2, "disagree": 0, "too_close_to_tell": 1}, "mean_difference": -0.0933, "mean_absolute_difference_as_percent_of_the_mean_size": 12.0, "mean_absolute_difference_in_changes_between_members_as_percent_of_their_mean_size": 28.3}}}, {"quantity": "the peak of the total cross section for ionisation by electrons, in Å²", "methods_and_checks": ["The binary-encounter-Bethe (BEB) model, on PySCF's Hartree–Fock orbitals with its threshold moved to DFT's ionisation energy, or on G₀W₀'s levels from ωB97X-D3(BJ). Both have core potentials beyond Ne. On 1 measured peak cross section of a transition metal's compound, BEB on Hartree–Fock's levels is off by 0.30 Å² (2.0%), but that is too few to judge."], "members": [{"member": "Ti(OMe)", "note": "The methods disagree on the spin of Ti(OMe): the doublet is lower in ωB97M-V, by up to 0.06 eV. The relaxed Ti(OMe) is taken as the quartet in every method.", "BEB on Hartree–Fock's levels": 8.93, "BEB on G₀W₀'s levels": 10.4}, {"member": "TiCl(OMe)", "BEB on Hartree–Fock's levels": 11.1, "BEB on G₀W₀'s levels": 12.5}, {"member": "TiCl3(OMe)", "BEB on Hartree–Fock's levels": 15.7, "BEB on G₀W₀'s levels": 18.1}], "agreement": {"BEB on G₀W₀'s levels against BEB on Hartree–Fock's levels": {"on_each_member's_sign": {"agree": 3, "disagree": 0}, "on_each_pair's_order": {"agree": 3, "disagree": 0}, "mean_difference": 1.76, "mean_absolute_difference_as_percent_of_the_mean_size": 14.7, "mean_absolute_difference_in_changes_between_members_as_percent_of_their_mean_size": 14.8}}}, {"quantity": "the mean static electronic polarisability, in Å³", "methods_and_checks": ["ωB97M-V without its VV10 term, in PySCF, with all electrons in x2c-TZVPPall and diffuse functions. The polarisability is the electronic part alone, from the dipole in small static fields. The check that follows covers only the members that are marked as within it. On 16 measured polarisabilities (of hydrides, halides, three metallocenes and OsO4), ωB97M-V is off by a mean of 0.31 Å³ (3.6%), which passes the limit of 6% that was set beforehand, as do its trends."], "members": [{"member": "Ti(OMe)", "note": "The methods disagree on the spin of Ti(OMe): the doublet is lower in ωB97M-V, by up to 0.06 eV. The relaxed Ti(OMe) is taken as the quartet in every method.", "ωB97M-V": 17.5}, {"member": "TiCl(OMe)", "ωB97M-V": 11.2}, {"member": "TiCl3(OMe)", "ωB97M-V": 14.7}]}]}